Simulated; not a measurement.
{"formula": "W3CrB3", "space_group": "Cmcm", "property": "orbital make-up of the electronic states", "method": {"name": "r²SCAN, with Löwdin's projections of the states", "program": "our DFT code", "known_error": "In our tests on 61 crystals, our DFT code and VASP agreed within 0.05 eV on a centre and 1 point on a share nine times in ten, but another choice of orbitals often changes a share by 10 to 60% of itself, and typically moves a centre by 0.1 eV, or by 0.3 for an early metal's d and 0.7 for a metal's p."}, "notes": ["Our DFT code projects the states on free atoms' orbitals, made orthogonal by Löwdin's method, and our own script averages over energy, so counts and shares are approximate.", "A shell's centre is the mean energy of the middle 80% of its filled states, over all its element's atoms, and its marks are the means around their 10% and 90% points. Its count includes its share of the bonds, so a formally empty shell has one too.", "Energies are from the Fermi level, and states are counted down to −17 eV. A shell may have gaps between its marks, so its centre is a mean and needn't be a level. Weight in a distant band can pull a mark far out, and the centre too.", "Densities of states are of both spins, and are converged to about 5%, except beside narrow peaks and in dips. Those at the Fermi level are averaged over about 0.1 eV, so beside a steep edge they take in its tail.", "The rest of the states lies in shells that aren't named, such as most elements' outer s, or in no orbital, as between the atoms. Most metals' empty p shells aren't projected on, so their neighbours' counts and shares take in part of that weight.", "These states are calculated without spin–orbit coupling, which would split W 5d.", "The remaining notes are on the crystal's structure and ground state.", "r²SCAN puts the magnetic metals Cr, Fe and Co too low in energy beside many of their compounds, so one that has been made can seem unstable, most of all where that element is among its competing phases."], "values": {"filled_shells": {"W 5d": {"electrons_per_atom": 4.9, "centre_eV": -4.05, "lower_mark_eV": -8.0, "upper_mark_eV": -1.1}, "Cr 3d": {"electrons_per_atom": 5.2, "centre_eV": -2.68, "lower_mark_eV": -6.0, "upper_mark_eV": -0.5}, "B 2p": {"electrons_per_atom": 2.6, "centre_eV": -5.51, "lower_mark_eV": -9.5, "upper_mark_eV": -2.7}}, "states_at_the_fermi_level_per_eV_per_atom": 0.37, "mean_states_per_eV_per_atom_in_ranges_from_the_fermi_level": {"−1.5 to 0 eV": 0.39, "−0.3 to 0 eV": 0.33, "0 to 0.3 eV": 0.41, "0 to 1.5 eV": 0.55}, "shares_at_the_fermi_level_percent": {"W 5d": 54, "Cr 3d": 36, "B 2p": 7, "the rest": 3}, "states_at_the_fermi_level_per_eV_per_atom_of_its_element": {"W 5d": 0.46, "Cr 3d": 0.94, "B 2p": 0.058}}, "structure": {"cell": {"a": 3.101, "b": 8.592, "c": 11.014}, "sites": [["W", "4c", 0, 0.0068, 0.25], ["W", "8f", 0, 0.2951, 0.1077], ["Cr", "4a", 0, 0, 0], ["B", "4c", 0, 0.7149, 0.25], ["B", "8f", 0, 0.404, 0.6088]], "relaxed_in": "r²SCAN", "starting_structure": "a calculated one, made by putting other elements into a structure from the Materials Project or the Crystallography Open Database and relaxing it with the learned potential PET-OMat"}, "ground_state": {"method": "r²SCAN", "program": "our DFT code", "energy_above_hull_meV_per_atom": 26, "magnetic_order": "none"}, "notes_on_the_results": {"notes": ["Within 1.5 eV of the Fermi level the density of states, per eV and atom and averaged over about 0.1 eV, is highest (0.77) at +0.90 eV. Within 1.5 eV of the Fermi level it is lowest (0.31) at −0.15 eV."]}, "run_times": {"this_property": ["Our DFT code, r²SCAN single point with density of states (14 atoms, 576 k-points, 2,904-point k-mesh for the density of states): 44 s on 16 vCPUs (AMD EPYC)."]}}